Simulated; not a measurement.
{"formula": "Ba2BiAs2", "space_group": "Immm", "property": "electric field gradients and quadrupole couplings", "method": {"name": "r²SCAN+rVV10", "program": "dft", "known_error": "In our tests on 74 crystals, 83 quadrupole couplings of various elements lay typically 10% from the measured ones, and within 25% four times in five, though small ones can be far off."}, "notes": ["The gradients are for atoms at rest. Vzz is the tensor's principal value of largest size. A coupling is the size of eQVzz/h, for the isotope's tabulated quadrupole moment Q (Stone, IAEA, INDC(NDS)-0833, 2021, and for Bi arXiv:2503.19488). The gradients are calculated with harder PAW data than usual, which can change the gradients at elements other than Bi by about a tenth.", "Spin–orbit coupling is left out, which can move the gradients at and beside Bi. In our tests it moved some heavy elements' by next to nothing, and Bi's in Bi₂Se₃ by over half."], "caution": "Some of these results are doubtful; see the notes after them.", "structure": {"cell": {"a": 4.712, "b": 6.89, "c": 9.685}, "sites": [["Ba", "4i", 0, 0, 0.286], ["Bi", "2b", 0, 0.5, 0.5], ["As", "4g", 0, 0.3082, 0]], "relaxed_in": "r²SCAN+rVV10", "starting_structure": "a guess, made by putting other elements into another crystal's structure, and relaxing or resizing it with learned potentials"}, "values": {"sites": {"Ba": {"Vzz_1e21_V_per_m2": 4.74, "asymmetry": 0.11, "isotope": "137Ba", "quadrupole_coupling_size_MHz": 27.0, "highest_NQR_line_MHz": 13.5}, "Bi": {"Vzz_1e21_V_per_m2": -127, "asymmetry": 0.04, "Vzz_axis": "along c", "isotope": "209Bi", "quadrupole_coupling_size_MHz": 1300, "highest_NQR_line_MHz": 217}, "As": {"Vzz_1e21_V_per_m2": 23.8, "asymmetry": 0.93, "isotope": "75As", "quadrupole_coupling_size_MHz": 179, "highest_NQR_line_MHz": 102}}}, "ground_state": {"method": "r²SCAN+rVV10", "program": "dft", "energy_above_hull_meV_per_atom": 27, "magnetic_order": "none"}, "notes_on_the_results": {"notes": ["By Löwdin's projections, Bi's p orbital along the axis of Vzz holds 1.40 electrons, and the two across it 0.87 each on average. These counts move charge from anions to cations, so they compare only between sites with like neighbours, and to about 0.03 electron. In our tests such counts followed large changes of a gradient, but not always those of about 10%.", "At Ba and As, a coarser mesh of k-points may change the gradient by up to a quarter, or by 0.04 × 10²¹ V/m² where it is small.", "Where the asymmetry is near 1, Vzz's sign and axis say little."]}, "run_times": {"this_property": ["r²SCAN+rVV10 single point with electric field gradients, 2 runs (5 atoms, 800 eV cutoff): 23 s (1,215 k-points) and 35 s (2,592 k-points) on 16 vCPUs (AMD EPYC).", "r²SCAN+rVV10 single point (5 atoms, 576 k-points): 24 s on 4 vCPUs (AMD EPYC).", "Together these used 17 vCPU-minutes."]}}